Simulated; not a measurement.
{"formula": "Ba12Cl5F19", "space_group": "P-62m", "property": "effective masses", "method": {"name": "r²SCAN without spin–orbit coupling or phonons, as the bare bands' conductivity masses, averaged over each edge's carriers at 300 K", "program": "The DFT code and BoltzTraP2 26.3.1", "known_error": "We have no test on bands as narrow as its holes', whose masses depend strongly on the functional, and whose real carriers often hop as small polarons, while in our tests the electrons' masses of 12 semiconductors were 8% off HSE06's."}, "notes": ["A carrier's mass is the harmonic mean over directions.", "The distance to the next band is the least at one k-point, among the states within 0.1 eV of the edge.", "Values are capped at 50 mₑ. A heavier mass is only rough, and the interpolation's noise can make it far too light.", "The remaining notes are on the crystal's structure and ground state.", "The gap of a halide in r²SCAN is typically 25 to 35% too narrow, by our tests."], "structure": {"cell": {"a": 14.08, "c": 4.266}, "sites": [["Ba", "3f", 0.178, 0, 0], ["Ba", "3f", 0.6267, 0, 0], ["Ba", "6k", 0.1662, 0.4755, 0.5], ["Cl", "2c", "1/3", "2/3", 0], ["Cl", "3g", 0.8113, 0, 0.5], ["F", "1a", 0, 0, 0], ["F", "3f", 0.4386, 0, 0], ["F", "3g", 0.2797, 0, 0.5], ["F", "6j", 0.1823, 0.3759, 0], ["F", "6k", 0.1256, 0.6382, 0.5]], "relaxed_in": "r²SCAN", "starting_structure": "a calculated one from the Materials Project"}, "values": {"electron_mass_mₑ": 0.69, "electron_masses_by_direction_mₑ": {"in the ab plane": 0.84, "along c": 0.51}, "electron_density_of_states_mass_mₑ": 0.7, "effective_density_of_conduction_states_at_300_K_per_cm3": 1.5e+19, "conduction_bottom_at": "Γ", "distance_to_the_next_conduction_band_eV": 0.38, "hole_mass_mₑ": 13, "hole_masses_by_direction_mₑ": {"in the ab plane": "over 50", "along c": 5.1}, "hole_density_of_states_mass_mₑ": 12, "effective_density_of_valence_states_at_300_K_per_cm3": 1e+21, "valence_top_at": "Γ", "distance_to_the_next_valence_band_eV": 0.0}, "ground_state": {"method": "r²SCAN", "program": "dft", "energy_above_hull_meV_per_atom": 5, "magnetic_order": "none"}, "notes_on_the_results": {"notes": ["Holes, whose edge lies at Γ: 65 mₑ in the ab plane and 5.09 along c, with a harmonic mean of 13.2. Their density-of-states mass, with all bands and valleys, is 12.0 mₑ. At the edge's own wavevector, the next band lies 0.01 eV lower. Among the states within 0.1 eV of the edge, that vertical distance falls to zero."]}, "run_times": {"this_property": ["r²SCAN single point with band energies, 5 runs (36 atoms, 24 k-points): from 22 s (bands at 18 k-points) to 4.8 min (bands at 320 k-points) on 16 vCPUs (AMD EPYC), summing to 10 min.", "r²SCAN single point with band energies (36 atoms, 24 k-points, bands at 1 k-point): 34 s on 4 vCPUs (AMD EPYC).", "BoltzTraP2, band interpolation and Boltzmann transport (36 atoms, 15 bands, 111 irreducible k-points): 3 s on 4 vCPUs (AMD EPYC).", "Together these used 2.7 vCPU-hours."]}}